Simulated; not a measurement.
{"formula": "Sr4Nb2O9", "space_group": "P6_3/m", "property": "point defect", "of": {"defect": "interstitial O"}, "method": {"name": "HSE06 supercell at one k-point, with the atoms held where r²SCAN left them after a search in PBEsol, and corrected for its size", "program": "VASP 6.6.1, with our DFT code for the band gap and the permittivities, and pydefect 0.10.1 for the correction", "known_error": "This sort of defect wasn't checked systematically, but donors' levels deeper than 0.1 eV were 0.3 eV from measured ones on average, and anion vacancies' 0.5 eV."}, "notes": ["Charges from 0 to −2 were calculated, in a supercell of 90 atoms whose images lie 10.2 Å apart. There, at one mean-value k-point, away from Γ, VASP relaxed nine defect structures with PBEsol, and then, with r²SCAN, the best at each charge that the defect held. A relaxation stops, often at its first step in the second functional, once it is predicted to gain under 4 meV more in the first or 8 meV in the second, and that gain is counted. One that runs out of steps may have up to 50 meV left. The size correction (after Kumagai and Oba) uses a static permittivity of 16.5 to 19.6 by axis.", "Only its likeliest places were calculated, so a lower one may have been missed. Only the nearest neighbours are listed, so longer bonds may be left out.", "In such a compound of Nb, HSE06's gap may be too wide as well as too narrow, and the levels' depths err with it.", "The remaining notes are on the crystal's structure and ground state.", "In a wide-gap oxide of Ti, V, Nb, Ta, Mo or W, the gap in r²SCAN is typically 0 to 15% below the measured edge of absorption, by our tests."], "caution": "Some of these results are doubtful; see the notes after them.", "values": {"host_band_gap_eV": 5.42, "stable_charges": [0, -2], "further_charges_may_be_stable": true, "transition_levels": [{"charges": "0/-2", "above_valence_band_eV": 2.7, "below_conduction_band_eV": 2.72}]}, "structure": {"cell": {"a": 5.883, "c": 15.692}, "sites": [["Sr", "2a", 0, 0, 0.25], ["Sr", "2b", 0, 0, 0], ["Sr", "4f", "1/3", "2/3", 0.1389], ["Nb", "4f", "1/3", "2/3", 0.6542], ["O", "6h", 0.448, 0.0374, 0.25], ["O", "12i", 0.0826, 0.3501, 0.6032]], "relaxed_in": "r²SCAN", "starting_structure": "a calculated one from the Materials Project"}, "ground_state": {"method": "r²SCAN", "program": "our DFT code", "energy_above_hull_meV_per_atom": 0, "magnetic_order": "none"}, "notes_on_the_results": {"notes": ["VASP then ran HSE06 on three of the defect's structures and on the perfect cell, with the atoms held. Those are the states that were stable in r²SCAN or might become so, and the hybrid hasn't tested any other charge. The valence-band top is the perfect cell's highest level, moved by r²SCAN's step from its k-point to the true top, and the gap of 5.4 eV is HSE06's by our DFT code.", "As the Fermi level rises through the gap, the defect's charge goes from 0 to −2. (0/−2) lies 2.70 eV above the valence-band top and 2.72 eV below the conduction-band bottom. It takes more than one electron at once, but there the charge −1 lies 0.00 eV higher, so near that a negative U isn't shown. No positive state was found to be stable in the gap.", "Counting from the valence-band top, the study from r²SCAN's energies, in the same gap, has (0/−1) at 2.40 eV; (−1/−2) at 2.70 eV.", "At a charge of −2, it has 1 Nb at 1.93 Å and 1 Sr at 2.33 Å. At a charge of 0, it has 1 O at 1.51 Å.", "At a charge of 0, HSE06 leaves a force of 1.0 eV/Å, net of any in the perfect cell, on an atom, so that state might gain up to some tenths of an eV by relaxing.", "No run was made at a positive charge, since the search stops where PBEsol shows no level of the defect's own for more holes, so such a state isn't ruled out.", "The remaining notes are on the crystal's structure and ground state.", "The crystal's relaxation began in space group P-1 with 30 atoms in the primitive cell, and ended within 0.03 Å of the higher symmetry of space group P6_3/m."]}, "run_times": {"this_property": ["Our DFT code, r²SCAN single point, 2 runs (30 atoms): 16 s (24 k-points) and 48 s (112 k-points) on 16 vCPUs (Intel Xeon).", "Our DFT code, HSE06 single point with band energies (30 atoms, 16 k-points, bands at 1 k-point): 4.0 min on 16 vCPUs (Intel Xeon).", "Our DFT code, r²SCAN single point with band energies (30 atoms, 50 k-points, bands at 4 k-points): 13 s on 16 vCPUs (Intel Xeon).", "Our DFT code, r²SCAN DFPT Γ-point phonons, permittivity and Born charges with their ground state (30 atoms, 24 k-points, 32-point k-mesh for the field's response in a reduced basis): 37 min on 16 vCPUs (Intel Xeon).", "pydefect, finite-size charge corrections, 8 runs: 2 to 3 s each on 4 vCPUs (AMD EPYC), summing to 20 s.", "Its runs, timed or not, include those on the perfect crystal, and the semilocal search for the defect's structures."]}}